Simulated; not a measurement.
{"formula": "CsAcTiO4", "space_group": "P2_1/m", "property": "band gap", "method": {"name": "HSE06, without phonons or spin–orbit coupling, but for the values that name the coupling", "program": "dft"}, "notes": ["HSE06's band edges were sought on its k-mesh, at points where the ground state's bands lie at or near their edges, and where its own levels pointed to a narrower gap. So a place that symmetry doesn't fix is usually taken from those bands, and is only rough.", "The change that spin–orbit coupling makes to the gap is from HSE06 made self-consistent with it.", "Coordinates of k are in the reciprocal axes of the conventional cell."], "structure": {"cell": {"a": 6.365, "b": 6.136, "c": 8.116, "beta": 106.58}, "sites": [["Cs", "2e", 0.1952, 0.25, 0.4249], ["Ac", "2e", 0.2806, 0.25, 0.945], ["Ti", "2e", 0.7458, 0.25, 0.8365], ["O", "2e", 0.9295, 0.25, 0.7021], ["O", "2e", 0.9352, 0.25, 0.0474], ["O", "4f", 0.4419, 0.5207, 0.1735]], "relaxed_in": "r²SCAN", "starting_structure": "a calculated one from the Alexandria database"}, "values": {"band_gap_eV": 5.57, "gap_type": "indirect", "valence_top_at": "near k = (0, 0.31, 0)", "conduction_bottom_at": "Γ", "least_direct_gap_eV": 5.71, "least_direct_gap_at": "Γ", "band_gap_with_spin_orbit_eV": 5.53, "least_direct_gap_with_spin_orbit_eV": 5.71}, "ground_state": {"method": "r²SCAN", "program": "dft", "energy_above_hull_meV_per_atom": 68, "band_gap_eV": 4.72, "band_gap_with_spin_orbit_eV": 4.69, "magnetic_order": "none"}, "notes_on_the_results": {"on_the_method": {"known_error": "In our tests on 35 oxides of early transition metals to which it gave over 4 eV, HSE06's gap was always wider than the measured one, mostly an edge of absorption, by 1.0 eV on average."}}, "run_times": {"this_property": ["HSE06 single point with band energies, 2 runs (14 atoms): 20 s (18 k-points, bands at 1 k-point) and 35 s (3×3×3 k-mesh, bands at 9 k-points) on 16 vCPUs (Intel Xeon).", "HSE06+SOC single point with band energies (14 atoms, 18 k-points, bands at 1 k-point): 6.5 min on 32 vCPUs (Intel Xeon).", "Together these used 3.7 vCPU-hours."]}}